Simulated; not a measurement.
{"material": "amorphous Ge₃₀P₁₀S₄₀Se₂₀", "nominal_atomic_percent": {"Ge": 30.0, "P": 10.0, "S": 40.0, "Se": 20.0}, "how_its_cells_were_made": "A learned potential (a NEP) cooled 6 melts of about 100 atoms (starting temperature 1200 K) at 0.7 K/ps, under 0.3 GPa, and another, PET-MAD, annealed them. VASP, in r²SCAN+rVV10 without spin, then relaxed each glass's atoms and volume at 0 K. The melts were cooled under a load, which was chosen to bring six trial glasses near their measured densities. So fast a quench leaves more disorder than a real glass has, and the composition may really crystallise or unmix.", "cell": "Number 4 of 6. One cell's values scatter about the glass's.", "atoms_in_the_cell": {"Ge": 30, "P": 10, "S": 40, "Se": 20}, "structure": {"method": "A learned potential's quench, last relaxed in r²SCAN+rVV10 by our DFT code.", "cubic_cell_side_angstrom": 13.903, "positions_angstrom": {"Ge": [[6.81, 6.69, 11.27], [8.22, 3.87, 9.52], [13.16, 4.2, 6.72], [0.97, 6.17, 8.26], [0.75, 2.19, 12.92], [7.99, 10.71, 10.09], [10.27, 6.45, 10.59], [0.98, 0.26, 9.22], [9.9, 13.14, 11.92], [13.42, 5.83, 3.51], [1.14, 2.82, 9.47], [0.33, 2.39, 2.71], [4.01, 10.09, 1.14], [6.0, 7.37, 5.33], [7.67, 5.01, 3.32], [1.1, 8.8, 0.14], [2.34, 12.05, 6.94], [4.38, 0.5, 9.35], [3.48, 2.69, 1.2], [12.81, 8.97, 4.78], [6.87, 13.12, 7.41], [6.17, 10.43, 3.75], [7.76, 9.91, 6.8], [8.2, 13.34, 4.01], [9.05, 6.28, 0.04], [9.94, 13.89, 1.52], [6.61, 3.87, 6.17], [11.81, 8.14, 1.54], [3.61, 13.26, 13.44], [13.28, 0.5, 6.08]], "P": [[12.25, 0.01, 0.76], [3.89, 7.6, 12.16], [3.85, 9.84, 12.71], [13.29, 9.32, 8.3], [6.21, 3.26, 2.66], [1.89, 7.63, 11.09], [9.5, 0.51, 9.94], [7.64, 13.19, 9.63], [12.42, 12.12, 6.17], [13.86, 11.5, 7.66]], "S": [[8.55, 7.89, 10.69], [1.17, 4.33, 3.35], [10.07, 5.05, 12.38], [9.95, 11.03, 11.37], [1.46, 4.73, 6.58], [9.35, 10.6, 8.13], [6.35, 4.79, 10.26], [7.32, 7.76, 7.09], [5.09, 7.88, 10.48], [13.51, 2.95, 11.23], [1.39, 0.13, 12.83], [1.55, 0.43, 6.76], [4.65, 9.14, 4.87], [13.25, 9.8, 1.09], [2.18, 5.74, 10.12], [0.6, 7.61, 4.3], [4.44, 4.38, 2.34], [2.2, 1.29, 2.47], [9.74, 12.11, 2.88], [12.76, 5.52, 8.49], [12.47, 2.13, 7.43], [6.16, 9.78, 1.6], [8.65, 13.62, 6.19], [0.7, 7.0, 12.78], [6.78, 7.03, 3.25], [2.72, 8.29, 1.6], [5.92, 11.12, 7.26], [6.11, 0.18, 10.74], [7.31, 2.64, 7.91], [5.06, 10.92, 11.65], [13.17, 12.62, 9.29], [1.78, 10.39, 12.59], [11.91, 8.73, 6.82], [12.8, 6.14, 1.39], [4.99, 0.46, 7.2], [11.01, 8.48, 3.59], [12.05, 13.4, 12.67], [8.21, 10.09, 4.61], [9.81, 5.17, 8.76], [8.5, 4.68, 5.35]], "Se": [[2.16, 3.93, 13.59], [9.58, 4.93, 1.92], [11.78, 4.88, 4.89], [12.04, 7.87, 10.35], [1.42, 8.45, 7.64], [5.89, 12.8, 3.63], [5.04, 1.25, 0.3], [8.95, 1.5, 3.06], [3.03, 12.07, 1.82], [12.74, 2.41, 0.73], [5.85, 2.2, 4.66], [9.99, 8.47, 0.1], [8.41, 13.79, 13.62], [4.82, 5.49, 6.19], [6.7, 6.46, 13.64], [12.65, 1.12, 3.89], [8.88, 2.29, 11.17], [13.69, 11.21, 4.46], [3.5, 2.4, 10.35], [2.81, 12.52, 9.48]]}}, "density": {"method": "The volume that VASP's r²SCAN+rVV10 gave after the learned potential's quench.", "known_error": "It was about 4% under the measured density in 32 chalcogenide glasses and films.", "g_per_cm3": 3.31}, "thermal_conductivity": {"method": "Calculated by the harmonic theory of Allen and Feldman, in r²SCAN+rVV10 without spin, by our plane-wave PAW DFT code. That relaxed the cell's atoms again at its volume, to 0.003 eV/Å, and found its force constants by perturbation theory, at 300 eV and Γ. They were interpolated to 4×4×4 wavevectors, with the long-ranged forces of the Born charges. A mode's diffusivity sums its couplings to the others by the heat flux, and we gave that sum's delta function a Gaussian's standard deviation of 0.57 meV, which is four spacings of the lower half of the modes. The modes have Bose–Einstein statistics, and the structure is frozen at every temperature. Anharmonicity, the long free paths of sound waves, any electrons' heat and a film's interfaces are left out.", "known_error": "It usually reads low, and it failed its check on changes. For about 35 chalcogenide glasses and films at room temperature, it gave a median of about 0.75 of the measured value, and 0.6 to 1.15 for eight in ten. Most bulk selenides read about 0.7, as did Ge₂Sb₂Te₅, the best-measured film, while one laboratory's films and two Te-rich glasses mostly read high. It followed the changes among bulk Ge–Ga–Se glasses, but among like tellurides it did worse than assuming none. Other temperatures are unchecked, and many such glasses soften or crystallise below 600 K.", "at_300_k_w_per_m_k": 0.204, "along_x_y_and_z_at_300_k_w_per_m_k": [0.17, 0.213, 0.23], "by_temperature_w_per_m_k": {"100 K": 0.17, "150 K": 0.188, "200 K": 0.196, "250 K": 0.201, "300 K": 0.204, "400 K": 0.207, "500 K": 0.209, "600 K": 0.21}}, "dielectric_response": {"method": "Perturbation theory in r²SCAN+rVV10 by our DFT code, on one shifted k-point, with the ions' part from the harmonic modes at Γ. One soft mode can dominate that part in a cell.", "known_error": "These weren't checked against measurements, and defect levels in a quenched cell's gap can inflate them. In 99 chalcogenide cells the electronic constant was a median 6% above that of a method in VASP, and the static one 9%. In this cell, the program warned that the k-points may be too few for this response.", "electronic_dielectric_constant": 6.32, "static_dielectric_constant": 9.93, "mean_born_charges_e": {"Ge": 2.52, "P": 0.69, "S": -1.46, "Se": -1.2}}, "run_times": ["r²SCAN+rVV10 relaxation, perturbation theory with a field and Allen–Feldman sums in our DFT code (100 atoms): 635 s on 16 vCPUs (AMD EPYC)."]}